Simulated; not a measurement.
{"formula": "Tl2NpO2F4", "space_group": "C2/m", "property": "effective masses", "method": {"name": "r²SCAN without spin–orbit coupling or phonons, as the bare bands' conductivity masses, averaged over each edge's carriers at 300 K", "program": "The DFT code and BoltzTraP2 26.3.1"}, "notes": ["A carrier's mass is the harmonic mean over directions.", "The distance to the next band is the least at one k-point, among the states within 0.1 eV of the edge.", "A density-of-states mass is that of one band with both spins which would hold as many carriers.", "The moments are held in their order, which a real crystal may have lost at 300 K. Another order, even of nearly the same energy, can halve or double a heavy mass.", "Values are capped at 50 mₑ. A heavier mass is only rough, and the interpolation's noise can make it far too light.", "In reality an actinide's 5f bands are much changed by spin–orbit coupling and by correlation, which are left out, so the figures for any edge that is made of them are only a rough guide.", "Coordinates of k are in the reciprocal axes of the conventional cell.", "The remaining notes are on the crystal's structure and ground state.", "A partly filled 5f shell has several states in r²SCAN, and a calculation can end in one that is up to 0.1 eV per atom above the lowest, with another gap and another ranking of the magnetic orders.", "The ground state's moments on neptunium are the spins alone, without the orbital moments that spin–orbit coupling brings. The real moments on neptunium, and their order, may be quite different, or they may vanish.", "r²SCAN puts the filled 5f levels of neptunium too high and the empty ones too low, so the real gap may be much wider than r²SCAN's, as it was by 1.5 to 2 eV in our tests of three dioxides.", "With spin–orbit coupling a gap in r²SCAN is usually too narrow, so it needn't be nearer the real one than the gap without.", "r²SCAN can choose the wrong magnetic order, or give one to a crystal that really has none."], "caution": "Some of these results are doubtful; see the notes after them.", "values": {"electron_mass_mₑ": 28, "electron_masses_by_direction_mₑ": {"along b": 9.7, "at 3° from c": "over 50", "at 3° from the normal to the bc plane": "over 50"}, "electron_density_of_states_mass_mₑ": 16, "effective_density_of_conduction_states_at_300_K_per_cm3": 1.6e+21, "conduction_bottom_at": "zone-boundary point k = (0.5, 0.5, −0.5)", "distance_to_the_next_conduction_band_of_its_spin_eV": 0.04, "distance_to_the_conduction_bottom_of_the_other_spin_eV": 0.21, "hole_mass_mₑ": "over 50", "hole_masses_by_direction_mₑ": {"at 17° from the normal to the ab plane": "over 50", "across that direction": "over 50"}, "hole_density_of_states_mass_mₑ": 14, "effective_density_of_valence_states_at_300_K_per_cm3": 1.3e+21, "valence_top_at": "Γ", "distance_to_the_next_valence_band_of_its_spin_eV": 0.85, "distance_to_the_valence_top_of_the_other_spin_eV": 0.72}, "structure": {"cell": {"a": 10.507, "b": 6.337, "c": 4.82, "beta": 91.85}, "sites": [["Tl", "4i", 0.3374, 0, 0.6637], ["Np", "2a", 0, 0, 0], ["O", "4i", 0.1381, 0, 0.2285], ["F", "8j", 0.0874, 0.2525, 0.7635]], "relaxed_in": "r²SCAN", "starting_structure": "a calculated one from the Alexandria database"}, "ground_state": {"method": "r²SCAN", "program": "dft", "energy_above_hull_meV_per_atom": 0, "magnetic_order": "ferromagnetic", "kind_of_order_is_decided_in_this_method": false}, "notes_on_the_results": {"notes": ["Electrons, whose edge lies at the zone-boundary point k = (0.5, 0.5, −0.5): 9.73 mₑ along b, 190 at 3° from c and 2900 at 3° from the normal to the bc plane, with a harmonic mean of 27.6. Their density-of-states mass, that of one band with both spins which would hold as many carriers as all their valleys do, is 15.8 mₑ. At the edge's own wavevector, the next band of its spin lies 0.12 eV higher. Among the states within 0.1 eV of the edge, that vertical distance falls to about 0.04 eV. The other spin's edge lies about 0.21 eV higher.", "Holes, whose edge lies at Γ: 74 mₑ at 17° from the normal to the ab plane and 53 across that direction, with a harmonic mean of 59. Their density-of-states mass, that of one band with both spins which would hold as many carriers as all their valleys do, is 14.0 mₑ. At the edge's own wavevector, the next band of its spin lies 1.49 eV lower. Among the states within 0.1 eV of the edge, that vertical distance falls to about 0.85 eV. The other spin's edge lies about 0.72 eV lower.", "HSE06 puts the valence top at zone-boundary point k = (0.5, 0.5, −0.5), so the holes' masses may differ from these.", "The gap of these bands, 1.65 eV, is well under HSE06's, 3.90, so their edges may be other states than the real ones, or have other shapes.", "The remaining notes are on the crystal's structure and ground state.", "The magnetic order is undecided, since the lowest states are too close to rank with confidence."], "on_the_method": {"known_error": "We have no test on magnets or on bands as narrow as its electrons' and holes', whose masses depend strongly on the functional, and whose real carriers often hop as small polarons."}}, "run_times": {"this_property": ["r²SCAN single point with band energies, 4 runs (9 atoms, 240 k-points, spin-polarised): from 18 s (bands at 320 k-points) to 30 s (bands at 102 k-points) on 16 vCPUs, summing to 1.8 min.", "BoltzTraP2, band interpolation and Boltzmann transport (9 atoms, 7 bands, 157 irreducible k-points): 5 s on 4 vCPUs (Intel Xeon).", "Together these used 29 vCPU-minutes."]}}